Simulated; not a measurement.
{"formula": "LuNbO4", "space_group": "C2/m", "property": "orbital make-up of the electronic states", "method": {"name": "r²SCAN, with Löwdin's projections of the states", "program": "our DFT code", "known_error": "In our tests on 61 crystals, our DFT code and VASP agreed within 0.05 eV on a centre and 1 point on a share nine times in ten, but another choice of orbitals often changes a share by 10 to 60% of itself, and typically moves a centre by 0.1 eV, or by 0.3 for an early metal's d and 0.7 for a metal's p."}, "notes": ["Our DFT code projects the states on free atoms' orbitals, made orthogonal by Löwdin's method, and our own script averages over energy, so counts and shares are approximate.", "A shell's centre is the mean energy of the middle 80% of its filled states, over all its element's atoms, and its marks are the means around their 10% and 90% points. Its count includes its share of the bonds, so a formally empty shell has one too.", "What a shell has below the lowest energy that is counted, as in the 2s bands of N, O and F, is left out, so its count can be short.", "Energies are from the valence-band top, and states are counted down to −12 eV. A shell may have gaps between its marks, so its centre is a mean and needn't be a level. Weight in a distant band can pull a mark far out, and the centre too.", "The shares of the highest filled and the lowest empty state are means over any states that are degenerate with them. Those within 0.3 eV can differ, since a flatter band nearby can outweigh that state.", "The rest of the states lies in shells that aren't named, such as most elements' outer s, or in no orbital, as between the atoms. Most metals' empty p shells aren't projected on, so their neighbours' counts and shares take in part of that weight.", "The d shell of Lu is wide enough to take in part of the neighbours' states, so its weight in the filled states can be too high.", "r²SCAN puts Lu's filled 4f levels too high, so their centre is too shallow, and their share of the highest filled states can be too high.", "These states are calculated without spin–orbit coupling, which would split Lu 4f.", "The remaining notes are on the crystal's structure and ground state.", "In a wide-gap oxide of Ti, V, Nb, Ta, Mo or W, the gap in r²SCAN is typically 0 to 15% below the measured edge of absorption, by our tests."], "values": {"filled_shells": {"Lu 5d": {"electrons_per_atom": 1.1, "centre_eV": -2.59, "lower_mark_eV": -4.1, "upper_mark_eV": -0.8}, "Lu 4f": {"electrons_per_atom": 14.0, "centre_eV": -1.29, "lower_mark_eV": -1.9, "upper_mark_eV": -0.7}, "Nb 4d": {"electrons_per_atom": 2.5, "centre_eV": -3.3, "lower_mark_eV": -4.4, "upper_mark_eV": -1.6}, "O 2p": {"electrons_per_atom": 4.9, "centre_eV": -2.0, "lower_mark_eV": -4.0, "upper_mark_eV": -0.3}}, "shares_within_0.3_eV_of_the_valence_band_top_percent": {"O 2p": 80, "Lu 4f": 16, "Lu 5d": 1, "Nb 4d": 1, "the rest": 2}, "shares_within_0.3_eV_of_the_conduction_band_bottom_percent": {"Nb 4d": 77, "O 2p": 15, "Lu 5d": 7, "the rest": 2}, "shares_of_the_highest_filled_state_percent": {"O 2p": 85, "Lu 4f": 12, "Lu 5d": 1, "the rest": 1}, "shares_of_the_lowest_empty_state_percent": {"Nb 4d": 76, "O 2p": 12, "Lu 5d": 11, "the rest": 1}}, "structure": {"cell": {"a": 13.281, "b": 3.954, "c": 7.047, "beta": 106.57}, "sites": [["Lu", "4i", 0.1962, 0, 0.2915], ["Nb", "4i", 0.0987, 0, 0.7102], ["O", "4i", 0.0496, 0, 0.3675], ["O", "4i", 0.1332, 0, 0.9779], ["O", "4i", 0.243, 0, 0.6415], ["O", "4i", 0.3753, 0, 0.3069]], "relaxed_in": "r²SCAN", "starting_structure": "a calculated one from the Materials Project"}, "ground_state": {"method": "r²SCAN", "program": "our DFT code", "energy_above_hull_meV_per_atom": 85, "magnetic_order": "none"}, "notes_on_the_results": {"notes": ["The remaining notes are on the crystal's structure and ground state.", "The crystal lies 85 meV per atom above another structure of this formula, one from the Materials Project in space group C2/c."]}, "run_times": {"this_property": ["Our DFT code, r²SCAN single point with density of states (12 atoms, 196 k-points, 1,800-point k-mesh for the density of states): 32 s on 16 vCPUs (AMD EPYC)."]}}